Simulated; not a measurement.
{"formula": "MgSnN2", "space_group": "Pna2_1", "property": "point defect", "of": {"defect": "Li on Mg's site"}, "method": {"name": "HSE06 supercell at one k-point, with the atoms held where r²SCAN left them after a search in PBEsol, and corrected for its size", "program": "VASP 6.6.1, with our DFT code for the band gap and the permittivities, and pydefect 0.10.1 for the correction", "known_error": "Only two deep acceptors' levels were checked, which were 0.06 and 0.13 eV deeper than measured; it binds localised holes less deeply than our study in r²SCAN, by up to 2 eV in the widest gaps."}, "notes": ["Charges from +1 to −1 were calculated, in a supercell of 64 atoms whose images lie 10.6 Å apart. There, at one mean-value k-point, away from Γ, VASP relaxed eleven defect structures with PBEsol, and then, with r²SCAN, the best at each charge that the defect held. A relaxation stops, often at its first step in the second functional, once it is predicted to gain under 4 meV more in the first or 8 meV in the second, and that gain is counted. One that runs out of steps may have up to 50 meV left. The size correction (after Kumagai and Oba) uses a static permittivity of 8.8 to 10.4 by axis.", "VASP then ran HSE06 on three of the defect's structures and on the perfect cell, with the atoms held. Those are the states that were stable in r²SCAN or might become so, and the hybrid hasn't tested any other charge. The valence-band top is the perfect cell's highest level, moved by r²SCAN's step from its k-point to the true top, and the gap of 2.3 eV is HSE06's by our DFT code. These values leave out spin–orbit coupling, which hardly changes the ground state's gap.", "Only the nearest neighbours are listed, so longer bonds may be left out.", "The remaining notes are on the crystal's structure and ground state.", "The gap in r²SCAN is typically 20 to 30% too narrow, by our tests."], "structure": {"cell": {"a": 5.913, "b": 6.878, "c": 5.477}, "sites": [["Mg", "4a", 0.0831, 0.1246, 0], ["Sn", "4a", 0.0834, 0.6257, 0.0029], ["N", "4a", 0.0788, 0.6221, 0.382], ["N", "4a", 0.0852, 0.1276, 0.3843]], "relaxed_in": "r²SCAN", "starting_structure": "a calculated one from the Materials Project"}, "values": {"host_band_gap_eV": 2.27, "stable_charges": [0, -1], "further_charges_may_be_stable": true, "transition_levels": [{"charges": "0/-1", "above_valence_band_eV": 0.66, "below_conduction_band_eV": 1.61}]}, "ground_state": {"method": "r²SCAN", "program": "our DFT code", "energy_above_hull_meV_per_atom": 0, "magnetic_order": "none"}, "notes_on_the_results": {"notes": ["As the Fermi level rises through the gap, the defect's charge goes from 0 to −1. (0/−1) lies 0.66 eV above the valence-band top and 1.61 eV below the conduction-band bottom. No positive state was found to be stable in the gap (but no starting structure put a second hole into the first one's distortion).", "Counting from the valence-band top, the study from r²SCAN's energies, in the same gap, has (0/−1) at 0.74 eV. That study's energy at a charge of 0 isn't plain r²SCAN's, whose self-interaction tends to spread a carrier. The trapped hole's energy is taken from its orbital, as calculated in the same structure without that carrier.", "At a charge of −1, it has 4 N at 2.10 to 2.14 Å, where Mg had 4 N at 2.10 Å. At a charge of 0, with one unpaired electron and 69% of the atoms' spin on one N, it has 4 N at 2.04 to 2.49 Å, where Mg had 4 N at 2.10 Å.", "With self-interaction taken out, the study in r²SCAN traps a hole 0.74 eV from the valence-band top, at a charge of 0. Methods can differ by half an eV or more on such a carrier, even on one structure."]}, "run_times": {"this_property": ["Our DFT code, r²SCAN single point (16 atoms, 48 k-points): 25 s on 4 vCPUs (AMD EPYC 7R43).", "Our DFT code, HSE06 single point (16 atoms, 54 k-points): 64 s on 16 vCPUs (Intel Xeon).", "Our DFT code, r²SCAN single point with band energies (16 atoms, 108 k-points, bands at 4 k-points): 27 s on 4 vCPUs (Intel Xeon Platinum 8488C).", "Our DFT code, r²SCAN DFPT Γ-point phonons, permittivity and Born charges with their ground state (16 atoms, 72 k-points, 294-point k-mesh for the density and further k-points of its own for the field's response): 64 s on 16 vCPUs (AMD EPYC).", "pydefect, finite-size charge corrections, 17 runs: 2 to 5 s each on 4 vCPUs, summing to 41 s.", "Its runs, timed or not, include those on the perfect crystal, and the semilocal search for the defect's structures."]}}